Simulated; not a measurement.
{"formula": "Sr2Sb2O2S3", "space_group": "C2/m", "property": "refractive index and optical absorption", "method": {"name": "r²SCAN by independent particles, moved to HSE06's gap, without excitons, local fields, phonons or spin–orbit coupling", "program": "dft", "known_error": "In our tests on 54 crystals with direct gaps over 1.2 eV, it missed the refractive index measured below the gap by 3% on average, while Abbe numbers were about a quarter too high, and absorption near the edge was often only half the measured."}, "notes": ["If p, d or f levels of Sb form a band edge, spin–orbit coupling mixes them, which can shrink the spread between polarisations.", "The onsets share the error of HSE06's gap. In our tests on 150 semiconductors to which it gave 1 to 4 eV, HSE06 missed the measured gap by 0.3 eV on average, and was up to about 1 eV too narrow in ionic ones.", "Coordinates of k are in the reciprocal axes of the conventional cell.", "The remaining notes are on the crystal's structure and ground state.", "The gap in r²SCAN is typically 20 to 30% too narrow, by our tests."], "caution": "Some of these results are doubtful; see the notes after them.", "values": {"refractive_index_at_long_wavelengths": 2.86, "electronic_permittivity": 8.16, "refractive_index_at_589_nm": 3.39, "refractive_index_at_589_nm_by_polarisation": {"at 3° from c": 2.24, "nearly perpendicular to the bc plane": 3.69, "along b": 4.01}, "birefringence_at_long_wavelengths": 1.018, "birefringence_at_589_nm": 1.77, "abbe_number": null, "onset_of_direct_absorption_at_1_per_μm_eV": 1.77, "onset_above_band_gap_eV": 0.13, "onset_of_direct_absorption_at_10_per_μm_eV": 2.51, "direct_absorption_at_589_nm_per_μm": 5.0, "efficiency_of_an_ideal_solar_cell_0.5_μm_thick_by_direct_absorption_percent": 24.7}, "structure": {"cell": {"a": 13.006, "b": 3.904, "c": 9.479, "beta": 124.6}, "sites": [["Sr", "4i", 0.0933, 0, 0.3881], ["Sb", "4i", 0.3079, 0, 0.8576], ["O", "4i", 0.3151, 0, 0.6581], ["S", "2a", 0, 0, 0], ["S", "4i", 0.3661, 0, 0.2988]], "relaxed_in": "r²SCAN", "starting_structure": "a calculated one, made by putting other elements into a structure from the Materials Project or the Crystallography Open Database and relaxing it with the learned potential PET-OMat"}, "ground_state": {"method": "r²SCAN", "program": "dft", "energy_above_hull_meV_per_atom": 5, "magnetic_order": "none"}, "notes_on_the_results": {"notes": ["Every transition is moved up by 0.31 eV, which makes the least direct gap 1.75 eV, as in HSE06. The band gap in HSE06 is 1.64 eV, and without phonons nothing is absorbed between the two.", "The transition across r²SCAN's least direct gap, at the zone-boundary point k = (1, 0, 0), is allowed: its Kane energy 2|p|²/m is 1.33 eV, as a mean over polarisations.", "Some polarisation reaches 1 per μm at 1.75 eV, and at 3.01 eV all of them do, a spread of 1.26 eV. The first polarisation lies nearly perpendicular to the bc plane and the last at 3° from c, 86° apart.", "Up to 9 eV, the mean ε₂, smoothed, has peaks of 14 at 3.2 eV, 11 at 3.9 eV and 5.7 at 7.9 eV.", "Light of 589 nm lies above the direct gap, so the index there is the real part of a complex one, which we haven't tested and which can change fast with the wavelength. The mean index rises by 0.8569 from 656 to 486 nm, for an Abbe number of 2.8, which doesn't count, since the crystal absorbs at or near those wavelengths.", "Sunlight (AM1.5G) offers 24.3 mA/cm² above the band gap of 1.64 eV, of which a film 500 nm thick on a mirror, with no reflection at its front, absorbs 20.0 by direct transitions. With only the radiative loss of a perfect absorber with that gap, a film's efficiency would be 24.7%.", "Spin–orbit coupling, which is left out, narrows the least direct gap by 0.05 eV, and may move the onsets by as much."]}, "run_times": {"this_property": ["HSE06 single point with band energies (9 atoms, 81 k-points, bands at 5 k-points): 29 s on 16 vCPUs (AMD EPYC).", "r²SCAN single point with independent-particle optics, 2 runs (9 atoms, 108 k-points): 10 s (1 k-point for the optics, 24 empty bands) and 3.2 min (48 empty bands) on 4 vCPUs (AMD EPYC).", "Together these used 21 vCPU-minutes."]}}